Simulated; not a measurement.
{"formula": "K2LaPuO4", "space_group": "P2/m", "property": "electric field gradients and quadrupole couplings", "method": {"name": "r²SCAN+U (U = 1 eV on Pu)", "program": "dft", "known_error": "In our tests on 74 crystals, none a known magnet or with a U, 83 quadrupole couplings lay typically 10% from the measured ones, but small ones can be far off, and in four salts with nearly degenerate d orbitals Fe's Mössbauer splittings were mostly 1.6 to 3 times too large."}, "notes": ["The gradients are for atoms at rest. Vzz is the tensor's principal value of largest size. A coupling is the size of eQVzz/h, for the isotope's tabulated quadrupole moment Q (Stone, IAEA, INDC(NDS)-0833, 2021). A site's number counts its element's sites in the structure's order.", "Spin–orbit coupling is left out, which can move the gradients at and beside Pu. In our tests it moved some heavy elements' by next to nothing, and Bi's in Bi₂Se₃ by over half.", "The gradients are those of the magnetic state, whose order, uneven filling of the orbitals or slight distortion can give a site a gradient or an asymmetry that the structure's symmetry forbids. Where it makes a site's atoms differ, the largest is given. An NQR line leaves out the hyperfine field of that order, which would split it.", "The remaining notes are on the crystal's structure and ground state.", "With spin–orbit coupling a gap in r²SCAN+U is usually too narrow, so it needn't be nearer the real one than the gap without.", "r²SCAN+U can choose the wrong magnetic order, or give one to a crystal that really has none."], "caution": "The crystal's structure or ground state is in some doubt; see the notes after the results.", "values": {"sites": {"K1": {"Vzz_1e21_V_per_m2": -2.19, "asymmetry": 0.19, "isotope": "39K", "quadrupole_coupling_size_MHz": 3.2, "highest_NQR_line_MHz": 1.61}, "K2": {"Vzz_1e21_V_per_m2": -2.6, "asymmetry": 0.23, "isotope": "39K", "quadrupole_coupling_size_MHz": 3.79, "highest_NQR_line_MHz": 1.91}, "La": {"Vzz_1e21_V_per_m2": 19.3, "asymmetry": 0.08, "Vzz_axis": "at 63° to its shortest bond (to O)", "isotope": "139La", "quadrupole_coupling_size_MHz": 96.1, "highest_NQR_line_MHz": 20.6}, "Pu": {"Vzz_1e21_V_per_m2": null}, "O1": {"Vzz_1e21_V_per_m2": 1.4, "asymmetry": 0.43, "isotope": "17O", "quadrupole_coupling_size_MHz": 0.866, "highest_NQR_line_MHz": 0.251}, "O2": {"Vzz_1e21_V_per_m2": -1.25, "asymmetry": 0.36, "isotope": "17O", "quadrupole_coupling_size_MHz": 0.773, "highest_NQR_line_MHz": 0.226}}}, "structure": {"cell": {"a": 6.359, "b": 3.654, "c": 6.569, "beta": 109.08}, "sites": [["K", "1a", 0, 0, 0], ["K", "1e", 0.5, 0.5, 0], ["La", "1f", 0, 0.5, 0.5], ["Pu", "1g", 0.5, 0, 0.5], ["O", "2m", 0.2363, 0, 0.6935], ["O", "2n", 0.2753, 0.5, 0.3091]], "relaxed_in": "r²SCAN+U (U = 1 eV on Pu)", "starting_structure": "a calculated one from the Alexandria database"}, "ground_state": {"method": "r²SCAN+U", "program": "dft", "energy_above_hull_meV_per_atom": 2, "magnetic_order": "antiferromagnetic"}, "notes_on_the_results": {"notes": ["In 10²¹ V/m², Vzz comes out as +37.6 (asymmetry 0.16) at Pu. That isn't given as a value, since the f shell may be partly filled, and this calculation can't be relied on for which of its orbitals are filled.", "The remaining notes are on the crystal's structure and ground state.", "The ground state's moments on plutonium are the spins alone, without the orbital moments that spin–orbit coupling brings. The real moments on plutonium, and their order, may be quite different, or they may vanish.", "The electrons with a U may settle in several states, and this is the lowest that a search found in this cell."]}, "run_times": {"this_property": ["r²SCAN+U single point with electric field gradients (16 atoms, 120 k-points, spin-polarised): 27 s on 16 vCPUs (Intel Xeon)."]}}